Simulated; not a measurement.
{"material": "P6/mmm YCu₅(11-21) on Im-3m Fe(100)", "family": "joints between two conductors", "design": {"substrate": "Fe", "film": "YCu5", "fit": 1}, "method": "One abrupt interface between two stoichiometric slabs in vacuum, at 0 K, with the film strained to the substrate. Indices are on the axes of each space group's standard setting. Each crystal was relaxed beforehand in r²SCAN+rVV10 in VASP. The learned potential PET-MAD ranked its faces and endings, and with D3 chose the arrangement, and but for magnetic metals and some other magnets set the film's thinning and inner displacements and each slab's far face, which DFT holds as they are. r²SCAN+rVV10 in our DFT code (PAW, 480 eV, dipole correction) relaxed up to 6 Å on each side of the interface, and the same atoms of each slab alone, for up to three pairs of endings. The values are those of the pair with the highest work of separation less the cost of its two cuts, which is the potential's less what the bare slabs gain in DFT.", "check_against_measurements": {"summary": "The works were compared with published values for 30 pairs. The 6 pairs of solid elements, whose values rest on estimated surface energies, were 0.27 J/m² off (root mean square), but the 24 of a metal on a carbide, nitride or boride, mostly measured as liquid drops and then raised by 28% (the median by which the solid metals' calculated surface energies exceed their liquids' measured surface tensions), were 1.3 J/m² too high on average, and their differences hardly beat predicting none (1.15 against 1.26 J/m²). The work functions of 41 faces, nearly all of elements, were 0.31 eV off, and 0.11 eV too low on average. Works between other compounds, and the distance, are unchecked. About a fifth of the library was added after this comparison: most of its magnets, ordered alloys and semimetals, every crystal of over 24 atoms, and those with Pr, Nd or a noble gas.", "properties": {"work of separation": {"bar": "missed, with an error in a change of 1.18 J/m², against a bar of 0.45 and 1.44 for predicting no change", "least_change_taken_as_resolved": "1.45 J/m²"}, "contact potential": {"bar": "missed, with an error in a change of 0.41 eV, against a bar of 0.30 and 0.82 for predicting no change", "least_change_taken_as_resolved": "0.45 eV"}}}, "warnings": ["Nothing tests how far the two crystals would react in time, or whether this interface could be grown. Other faces, endings or oxygen contents can give very different values."], "caution": "Some of these results are doubtful; see the notes after them.", "substrate": {"formula": "Fe", "space_group": "Im-3m", "lattice_lengths_A": [2.855, 2.855, 2.855], "face": "(100)", "cells_in_the_ending": 1, "outer_planes_before_relaxing": "Fe, Fe at 1.4 Å, Fe at 2.9 Å", "bare_work_function_eV": 3.82}, "film": {"formula": "YCu5", "space_group": "P6/mmm", "lattice_lengths_A": [4.995, 4.995, 4.01], "face": "(11-21)", "cells_in_the_ending": 1, "outer_planes_before_relaxing": "YCu₄, Cu at 1.1 Å, YCu₄ at 2.1 Å", "on_the_relaxed_bare_face": "each element's outermost atom lies at a depth of 0.0 Å for Cu and 0.1 Å for Y", "note": "The lattice lengths are the unstrained crystal's, and the bare levels the strained film's.", "bare_work_function_eV": 3.94}, "fit": "1 cell of YCu₅(11-21) on 5 of Fe(100), with [2-1-1-3] along [02-1], in 40.8 Å² and 81 atoms; the film is strained by +4.4% and −4.5% in the plane and +0.4% along its normal", "values": {"work_of_separation_J_per_m2": 3.27, "shortest_distance_across_A": 2.38, "contact_potential_eV": 0.12}, "standard_errors": {}, "definitions": {"work_of_separation_J_per_m2": "The energy to part the interface into two relaxed slabs, with the film still strained.", "shortest_distance_across_A": "The shortest distance between an atom of the substrate and one of the film.", "contact_potential_eV": "The film's work function less the substrate's, on the bare faces that join."}, "search": ["the learned potential PET-MAD, with D3's dispersion, relaxed 32 placings of 2 pairs of endings, and has a work of separation of 4.41 J/m² for this one", "YCu₅ ends, before relaxing and in one cell of its face, in YCu₄, Cu at 1.1 Å, YCu₄ at 2.1 Å", "the potential has no spin, and was given Cr in place of Fe", "in the search, ferromagnetic Fe kept its bulk's structure throughout"], "other_endings": ["in the same DFT with YCu₅ ending in Cu, YCu₄ at 1.1 Å, Cu at 2.1 Å, which ranks 0.17 J/m² behind: contact potential +0.23 eV and work of separation 3.10 J/m², with a bare work function of 4.06 eV for YCu₅ and Cu–Fe nearest across (its joined cell's furthest atom, of Cu, moved 0.52 Å)"], "bonding": "shortest distance across 2.38 Å (Cu–Fe, the film's atom first); contacts within 1.17 times their covalent radii and 0.7 Å of both atoms' shortest: Cu–Fe 49.1 per nm² at 2.38–2.98 Å, Y–Fe 12.3 per nm² at 2.86–3.48 Å", "structure": {"cell_A": [[2.855, 5.71, 0.0], [-5.71, 2.855, 0.0], [0.0, 0.0, 38.4]], "symbols": "Fe Fe Fe Fe Fe Fe Fe Fe Fe Fe Fe Fe Fe Fe Fe Fe Fe Fe Fe Fe Fe Fe Fe Fe Fe Fe Fe Fe Fe Fe Fe Fe Fe Fe Fe Fe Fe Fe Fe Fe Fe Fe Fe Fe Fe Cu Y Cu Cu Cu Cu Cu Y Cu Cu Cu Cu Cu Y Cu Cu Cu Cu Cu Y Cu Cu Cu Cu Cu Y Cu Cu Cu Cu Cu Y Cu Cu Cu Cu", "substrate_atoms": 45, "positions_from_the_learned_potential_A": [[-2.86, 2.86, 7.01], [-1.43, 4.28, 8.44], [-2.86, 2.86, 9.87], [-1.43, 4.28, 11.29], [-2.86, 2.86, 12.72], [-1.43, 4.28, 14.15], [-2.86, 2.86, 15.58], [-1.43, 4.28, 17.0], [-2.86, 2.86, 18.43], [-2.86, 5.71, 7.01], [-1.43, 7.14, 8.44], [-2.86, 5.71, 9.87], [-1.43, 7.14, 11.29], [-2.86, 5.71, 12.72], [-1.43, 7.14, 14.15], [-2.86, 5.71, 15.58], [-1.43, 7.14, 17.0], [-2.86, 5.71, 18.43], [0.0, 0.0, 7.01], [-4.28, 4.28, 8.44], [0.0, 0.0, 9.87], [-4.28, 4.28, 11.29], [0.0, 0.0, 12.72], [-4.28, 4.28, 14.15], [0.0, 0.0, 15.58], [-4.28, 4.28, 17.0], [0.0, 0.0, 18.43], [0.0, 2.86, 7.01], [1.43, 4.28, 8.44], [0.0, 2.86, 9.87], [1.43, 4.28, 11.29], [0.0, 2.86, 12.72], [1.43, 4.28, 14.15], [0.0, 2.86, 15.58], [1.43, 4.28, 17.0], [0.0, 2.86, 18.43], [0.0, 5.71, 7.01], [-1.43, 1.43, 8.44], [0.0, 5.71, 9.87], [-1.43, 1.43, 11.29], [0.0, 5.71, 12.72], [-1.43, 1.43, 14.15], [0.0, 5.71, 15.58], [-1.43, 1.43, 17.0], [0.0, 5.71, 18.43], [-2.93, 3.95, 31.39], [-2.06, 1.33, 30.57], [-2.11, 6.08, 30.64], [0.85, 2.31, 30.64], [-0.68, 4.17, 30.58], [-4.86, 2.78, 30.58], [1.7, 4.34, 29.58], [-3.08, 4.41, 28.56], [-0.24, 0.62, 28.5], [-0.22, 5.39, 28.49], [-1.67, 7.27, 28.52], [-0.21, 3.0, 28.52], [-2.18, 1.72, 27.48], [1.59, 4.67, 26.43], [-1.25, 3.74, 26.42], [-4.13, 2.78, 26.42], [0.16, 1.83, 26.4], [-1.26, 6.11, 26.4], [-3.21, 4.82, 25.37], [-2.3, 2.01, 24.27], [-2.29, 6.9, 24.37], [0.51, 3.05, 24.32], [-0.85, 5.0, 24.29], [-5.17, 3.55, 24.27], [1.45, 5.06, 23.31], [-3.18, 5.06, 22.45], [-0.52, 1.33, 22.05], [-0.39, 6.1, 21.97], [-1.96, 7.99, 22.2], [-0.62, 3.67, 22.26], [-2.64, 2.66, 21.27], [1.42, 4.43, 20.48], [-1.51, 4.41, 20.02], [-4.36, 4.17, 20.03], [-1.32, 1.46, 19.83], [-1.41, 7.07, 19.97]], "relaxed_positions_A": [[-2.86, 2.86, 7.01], [-1.43, 4.28, 8.44], [-2.86, 2.86, 9.87], [-1.43, 4.28, 11.29], [-2.86, 2.86, 12.72], [-1.43, 4.28, 14.14], [-2.84, 2.85, 15.58], [-1.44, 4.29, 17.02], [-2.89, 2.91, 18.46], [-2.86, 5.71, 7.01], [-1.43, 7.14, 8.44], [-2.86, 5.71, 9.87], [-1.43, 7.14, 11.29], [-2.86, 5.71, 12.72], [-1.43, 7.14, 14.14], [-2.85, 5.71, 15.57], [-1.42, 7.11, 17.0], [-2.97, 5.63, 18.47], [0.0, 0.0, 7.01], [-4.28, 4.28, 8.44], [0.0, 0.0, 9.87], [-4.28, 4.28, 11.29], [0.0, 0.0, 12.72], [-4.28, 4.28, 14.14], [-0.01, -0.0, 15.56], [-4.29, 4.27, 16.98], [0.09, -0.04, 18.32], [0.0, 2.86, 7.01], [1.43, 4.28, 8.44], [0.0, 2.86, 9.87], [1.43, 4.28, 11.29], [0.0, 2.86, 12.72], [1.43, 4.28, 14.14], [-0.01, 2.86, 15.57], [1.44, 4.29, 17.0], [0.11, 2.9, 18.41], [0.0, 5.71, 7.01], [-1.43, 1.43, 8.44], [0.0, 5.71, 9.87], [-1.43, 1.43, 11.29], [0.0, 5.71, 12.72], [-1.43, 1.43, 14.14], [0.0, 5.71, 15.58], [-1.42, 1.45, 17.02], [-0.04, 5.75, 18.36], [-2.94, 3.94, 31.43], [-2.07, 1.32, 30.62], [-2.13, 6.07, 30.69], [0.84, 2.3, 30.69], [-0.69, 4.17, 30.62], [-4.88, 2.77, 30.62], [1.69, 4.33, 29.62], [-3.09, 4.41, 28.6], [-0.26, 0.62, 28.54], [-0.23, 5.38, 28.54], [-1.69, 7.26, 28.56], [-0.22, 2.99, 28.56], [-2.2, 1.72, 27.53], [1.58, 4.67, 26.47], [-1.27, 3.73, 26.46], [-4.15, 2.77, 26.46], [0.14, 1.82, 26.45], [-1.28, 6.1, 26.45], [-3.23, 4.81, 25.42], [-2.3, 1.99, 24.33], [-2.31, 6.89, 24.39], [0.51, 3.05, 24.35], [-0.87, 4.98, 24.33], [-5.2, 3.54, 24.3], [1.43, 5.05, 23.32], [-3.2, 5.01, 22.47], [-0.54, 1.33, 22.05], [-0.44, 6.09, 22.02], [-1.97, 7.99, 22.21], [-0.6, 3.67, 22.28], [-2.62, 2.61, 21.28], [1.42, 4.51, 20.48], [-1.5, 4.39, 20.0], [-4.43, 4.08, 20.08], [-1.29, 1.49, 19.73], [-1.4, 7.05, 19.93]], "largest_force_eV_per_A": 0.072}, "notes_on_the_results": {"warnings": ["The joined cell has rearranged, moving an atom of Cu in YCu₅ by 1.6 Å, and another search could end elsewhere."]}, "run_times": ["structure search with the learned potential PET-MAD and D3 (81 atoms): 202 s on 16 vCPUs (AMD EPYC).", "r²SCAN+rVV10 relaxation of a slab in our DFT code, 5 runs (36 to 81 atoms): 58 to 3,047 s each on 16 vCPUs (AMD EPYC).", "r²SCAN+rVV10 single point of a slab in our DFT code, 2 runs (81 atoms): 332 to 389 s each on 60 vCPUs (AMD EPYC, Intel Xeon).", "r²SCAN+rVV10 single point of a slab in our DFT code, 3 runs (36 to 45 atoms): 37 to 81 s each on 16 vCPUs (AMD EPYC).", "r²SCAN+rVV10 single point of a slab in our DFT code, with no result as it stopped with an error, 4 runs: 456 to 707 s each on 16 vCPUs (AMD EPYC)."]}